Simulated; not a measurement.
{"formula": "Sr3Pd3Zn", "space_group": "C2/m", "property": "orbital make-up of the electronic states", "method": {"name": "r²SCAN, with Löwdin's projections of the states", "program": "our DFT code", "known_error": "In our tests on 61 crystals, our DFT code and VASP agreed within 0.05 eV on a centre and 1 point on a share nine times in ten, but another choice of orbitals often changes a share by 10 to 60% of itself, and typically moves a centre by 0.1 eV, or by 0.3 for an early metal's d and 0.7 for a metal's p."}, "notes": ["Our DFT code projects the states on free atoms' orbitals, made orthogonal by Löwdin's method, and our own script averages over energy, so counts and shares are approximate.", "A shell's centre is the mean energy of the middle 80% of its filled states, over all its element's atoms, and its marks are the means around their 10% and 90% points. Its count includes its share of the bonds, so a formally empty shell has one too.", "In our tests against measurement (in arXiv:1505.05245 and arXiv:2007.11150), r²SCAN put the d states of Zn and Cd 1.6 to 3.2 eV too high.", "Energies are from the Fermi level, and states are counted down to −12 eV, or −17 for Zn 3d. A shell may have gaps between its marks, so its centre is a mean and needn't be a level. Weight in a distant band can pull a mark far out, and the centre too.", "Densities of states are of both spins, and are converged to about 5%, except beside narrow peaks and in dips. Those at the Fermi level are averaged over about 0.1 eV, so beside a steep edge they take in its tail.", "The empty d shell of Sr is projected on for the shares, and not for the counts.", "The d shell of Sr is wide enough to take in part of the neighbours' states, so its weight at the Fermi level can be too high."], "caution": "Some of these results are doubtful; see the notes after them.", "values": {"filled_shells": {"Pd 4d": {"electrons_per_atom": 9.7, "centre_eV": -2.7, "lower_mark_eV": -3.4, "upper_mark_eV": -1.8}, "Zn 3d": {"electrons_per_atom": 10.0, "centre_eV": -7.26, "lower_mark_eV": -7.3, "upper_mark_eV": -7.1}}, "states_at_the_fermi_level_per_eV_per_atom": 0.35, "mean_states_per_eV_per_atom_in_ranges_from_the_fermi_level": {"−1.5 to 0 eV": 0.41, "−0.3 to 0 eV": 0.34, "0 to 0.3 eV": 0.37, "0 to 1.5 eV": 0.52}, "shares_at_the_fermi_level_percent": {"Sr 4d": 42, "Pd 4d": 11, "the rest": 46}, "states_at_the_fermi_level_per_eV_per_atom_of_its_element": {"Sr 4d": 0.35, "Pd 4d": 0.094, "Zn 3d": 0.005}}, "structure": {"cell": {"a": 11.416, "b": 4.38, "c": 15.181, "beta": 111.14}, "sites": [["Sr", "4i", 0.0269, 0, 0.3839], ["Sr", "4i", 0.1016, 0, 0.9229], ["Sr", "4i", 0.2446, 0, 0.2322], ["Pd", "4i", 0.365, 0, 0.4585], ["Pd", "4i", 0.3917, 0, 0.9206], ["Pd", "4i", 0.4467, 0, 0.7571], ["Zn", "4i", 0.2596, 0, 0.5917]], "relaxed_in": "r²SCAN", "starting_structure": "a calculated one from the Alexandria database"}, "ground_state": {"method": "r²SCAN", "program": "our DFT code", "energy_above_hull_meV_per_atom": 15, "magnetic_order": "none"}, "notes_on_the_results": {"notes": ["Within 1.5 eV of the Fermi level the density of states, per eV and atom and averaged over about 0.1 eV, is highest (0.79) at the upper end of that range. Within 1.5 eV of the Fermi level it is lowest (0.31) at −0.45 eV.", "The rest of the states lies in shells that aren't named, such as most elements' outer s, or in no orbital, as between the atoms. At the Fermi level it is so large that the named shells are a poor description. Most metals' empty p shells aren't projected on, so their neighbours' counts and shares take in part of that weight.", "The remaining notes are on the crystal's structure and ground state.", "The crystal lies 15 meV per atom above another structure of this formula, one built by analogy with a form of Sr₃Pd₃Ag, in space group Cmcm."]}, "run_times": {"this_property": ["Our DFT code, r²SCAN single point with density of states, 2 runs (14 atoms, 9×9×9 k-mesh, 16×16×16 k-mesh for the density of states): 3.7 to 7.3 min each on 16 vCPUs.", "Of these, the runs added for the analysis of the shells (methods run: r²SCAN) used 59 vCPU-minutes.", "Of these, the runs added for the analysis of the Fermi level (methods run: r²SCAN) used 2.0 vCPU-hours.", "A calculation may also rest on runs that weren't added for it."]}}